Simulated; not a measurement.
{"formula": "Cs3Cu2Cl7", "space_group": "Ccce", "property": "relaxed structure and formation energy", "method": {"name": "r²SCAN+U+rVV10 (U = 3 eV on Cu)", "program": "dft", "known_error": "On oxides, oxysalts and halides of mono- and divalent Cu in our tests, each left out of the fit of its elements' energies, it missed measured formation enthalpies by 0.02 eV per atom on average. Its competing phases and elements may have used any of our builds. Put on one zero, their energies agreed within 0.13 meV per atom in nine of ten, but about one magnetic run in fifty ended in another state."}, "notes": ["A learned potential took the relaxation's first steps, and DFT finished it. No distortion of lower symmetry was looked for, except any that an order of spins or orbitals brings, so the crystal may be unstable against one.", "The hull is built from a list of measured and predicted phases of these elements, in the same method. Most of those were relaxed by a learned potential and then loosely by DFT, which in a few left the potential's cell as it was.", "The energies of the metals with a U, and of O₂, F₂ and Cl₂, each have a shift that is fitted to measured formation enthalpies.", "A label such as Cs1 counts that element's sites, in the structure's order.", "The formation energy is relative to bcc Cs, Cu's fitted energy and Cl₂'s fitted energy.", "Our list of phases has no other structure of this formula, so none was compared.", "In our tests on five chlorides and bromides, the gap in r²SCAN with a U was up to 1.5 eV too narrow.", "r²SCAN+U+rVV10 can choose the wrong magnetic order, or give one to a crystal that really has none."], "caution": "Some of these results are doubtful; see the notes after them.", "structure": {"origin_choice": 2, "cell": {"a": 7.287, "b": 25.693, "c": 7.287}, "sites": [["Cs", "4a", 0, 0.25, 0.25], ["Cs", "8f", 0, 0.0693, 0.25], ["Cu", "8f", 0, 0.6562, 0.25], ["Cl", "4b", 0, 0.25, 0.75], ["Cl", "8f", 0, 0.5652, 0.25], ["Cl", "16i", 0.2176, 0.1581, 0.5324]], "relaxed_in": "r²SCAN+U+rVV10 (U = 3 eV on Cu)", "before_relaxation": {"source": "a guess, made by putting other elements into another crystal's structure, and relaxing or resizing it with learned potentials", "space_group": "Ccce", "origin_choice": 2, "cell": {"a": 7.405, "b": 25.651, "c": 7.404}, "sites": [["Cs", "4a", 0, 0.25, 0.25], ["Cs", "8f", 0, 0.0705, 0.25], ["Cu", "8f", 0, 0.6575, 0.25], ["Cl", "4b", 0, 0.25, 0.75], ["Cl", "8f", 0, 0.5651, 0.25], ["Cl", "16i", 0.2115, 0.1595, 0.5386]]}}, "values": {"formation_energy_eV_per_atom": -1.569, "energy_above_hull_meV_per_atom": 3, "band_gap_eV": 1.3, "gap_is_direct": false, "least_direct_gap_eV": 1.32, "density_g_per_cm3": 3.77, "volume_Å3_per_atom": 28.42, "magnetic_order": "antiferromagnetic", "kind_of_order_is_decided_in_this_method": true, "net_moment_μB_per_formula_unit": 0.0, "dimensions_of_bonding": 3, "is_polar": false, "nearest_neighbours_Å": {"Cu–Cl": 2.24, "Cs–Cl": 3.46}, "neighbours": {"Cs1": "12 Cl (8 at 3.51 and 4 at 3.64 Å) [CsCl₁₂ cuboctahedron]", "Cs2": "9 Cl (5 at 3.46 and 4 at 3.65 Å)", "Cu": "6 Cl (4 at 2.24 to 2.41 and 2 at 2.91 Å) [CuCl₆ octahedron, uneven bonds]", "Cl1": "2 Cu at 2.41 Å (180° apart) and 4 Cs at 3.64 Å", "Cl2": "1 Cu at 2.34 Å and 5 Cs (1 at 3.46 and 4 at 3.65 Å)", "Cl3": "2 Cu at 2.24 and 2.91 Å (178° apart) and 4 Cs (2 at 3.46 and 2 at 3.51 Å)"}, "lowest_mixture_of_other_formulas": [{"formula": "Cs2CuCl4", "space_group": "Cmce", "share_of_atoms": 0.583, "formation_energy_eV_per_atom": -1.675, "structure_is_by_analogy": true}, {"formula": "CsCuCl3", "space_group": "P6_122", "share_of_atoms": 0.417, "formation_energy_eV_per_atom": -1.427, "structure_is_from": "the Materials Project"}], "energy_above_that_mixture_meV_per_atom": 3}, "notes_on_the_results": {"notes": ["Through its 6 Cl, Cu shares corners with 5 Cu (Cu–Cl–Cu 178 to 180°). That count leaves out Cs.", "The Cs₂CuCl₄ in the mixture lies 11 meV per atom below a measured form, which is in space group Pnma (COD 4124510).", "The relaxed crystal is itself among the listed phases, one built by analogy with a form of Rb₃Cu₂Cl₇.", "Occupations of the d shells' natural orbitals, out of 1 for each spin, with U = 3 eV on Cu: Cu, majority 1.00 × 3, 0.99, 0.98 and minority 1.00 × 3, 0.98, 0.50.", "The electrons with a U may settle in several states, and this is the lowest that a search found in this cell.", "The band gap is indirect, from the zone-boundary point k = (0, 1, 0) to a point near k = (0, 1, 0.33). At their nearest, the two edges' k-points lie 0.29 Å⁻¹ apart. The least direct gap lies at the zone-boundary point k = (0, 1, 0). Here k is in the reciprocal axes of the conventional cell."]}, "run_times": {"relaxation_and_ground_state": ["The learned potential PET-MAD, first guess at the structure, which DFT may not use (24 atoms): 16 s on 4 vCPUs (Intel Xeon).", "r²SCAN+U+rVV10 single point, 22 runs (spin-polarised): from 8 s (24 atoms, 20 k-points, light settings) to 63 s (24 atoms, 75 k-points) on 16 vCPUs, summing to 11 min.", "r²SCAN+U+rVV10 single point (24 atoms, 20 k-points, light settings): 25 s on 4 vCPUs (Intel Xeon).", "r²SCAN+U+rVV10 search for the lowest filling of the orbitals, 2 runs (24 atoms, 6 k-points, spin-polarised, light settings): 69 s to 4.2 min each on 4 vCPUs (Intel Xeon).", "r²SCAN+U+rVV10 relaxation, 2 runs (24 atoms, spin-polarised): 45 s (20 k-points, 4 steps) and 69 s (32 k-points, 5 steps) on 16 vCPUs (Intel Xeon).", "r²SCAN+U+rVV10 single point with band energies, 2 runs (24 atoms, 75 k-points, spin-polarised): 64 s (bands at 18 k-points) and 2.3 min (bands at 35 k-points) on 16 vCPUs (Intel Xeon).", "Together these used 4.7 vCPU-hours."]}}